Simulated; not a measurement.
{"what": "One Xe atom of 14.3 eV hits bare Pt(111), at 45° from the normal, as an ion from a plasma would", "aimed_at": "point 18 of an evenly scattered sequence, travelling at 322° from the x axis", "series": "Other records change one of the energy, the projectile, the angle, the aim and the surface.", "method": "Born–Oppenheimer dynamics on r²SCAN forces from plane-wave PAW DFT in VASP, at a cutoff of 400 eV, with the PAW files Pt and Xe_GW, the Γ point, Gaussian smearing of 0.2 eV and no dipole correction. Our script moved the atoms by velocity Verlet, with a varying time step. The slab was relaxed in r²SCAN, to forces of 0.02 eV/Å, and starts at rest, with no thermal or zero-point motion. The Xe arrives as a neutral atom with 14.3 eV far from the surface, and stands for an ion that has been neutralised on its way in. The atoms at the slab's back are on weak springs, with friction and a mass of at least 16 daltons, so that they take up the shock as a deep solid would. Atoms over 5.5 Å to the side of the first contact have a weaker friction, which takes up what would have spread sideways, unless the projectile has touched them or they're off their sites. Spin-polarised states are tried as atoms come loose, but only for H and for those with two or more unpaired electrons when free, and not always for fast ones, which can be taken out from 1 Å beyond a bond's length. If a trial's state is lower, and the atom or group that gains the moment is loose, that gets the difference back as motion, having been pulled back by too high a state. Otherwise the difference is lost. Whatever comes clear of the slab is taken out of the cell, and its energy is corrected for the rest of its way by calculating it and the slab apart. The run ends 60 fs after the last atom had 1 eV or was on its way out, or at a limit of time or steps. It goes on for up to 510 fs after the hardest collision while a halogen, or a projectile heavier than He, is driven in and most of the energy is potential, since it may then rebound. If a bond has changed, an atom other than H is over 2 Å from its place, or the slab has gained or lost an atom, it's then relaxed with its back held, which is a sudden quench.", "surface": "The slab was cut from the bulk crystal, with 5 atomic layers. The lowest 2 are held at the bulk's places. For this impact it was repeated sideways, to 2.33 times the area. The cell is Pt₁₄₀, over 187 Å², and 9.0 Å thick. Here only 28 atoms count as its back, and the rest are free.", "known_errors": "This is one trajectory, and no yield or mean. The first collision changes smoothly with the aim and the energy, but what leaves and what damage stays can change wholly with a shift of a few tenths of an Å, as a real surface's vibrations would bring. The surface is undamaged, where one under a plasma is soon disordered. The electrons stay in their ground state, so an ion's neutralisation energy and any heating of the electrons are left out. The usual cells' sizes and frictions were tested with the learned potential NEP89 and a ZBL repulsion, on 780 impacts of Ar at 25 to 75 eV on 13 surfaces, against cells of about 800 to 1,500 atoms, which for the amorphous ones were wider but no deeper. The projectile's fate was the same in 97%, and the energy that it kept differed by a mean 0.4% of the impact's. Where either cell lost an atom off its top, both lost as many in about 70%. The counts of broken bonds differed by 28% of their mean. In r²SCAN this method passed our check against measured scattering and trapping of noble gases on Pt and W, which doesn't test damage or sputtering. For Xe of 4 to 14 eV on Pt(111), the 89 of 96 trajectories that left at the measured angles lost a mean 47% of their energy, against 53% measured at 800 K (Rettner, Barker and Bethune, Phys. Rev. Lett. 67, 2183 (1991), read off a later replot). Their mean error was 11% of the loss, and 34% of its larger changes, of which 94% had the right sign. That met the mark that we had set beforehand. Of He atoms of 8, 15 and 25 eV on W(100), in a narrower cell of 64 atoms with the c(2×2) reconstruction, 0 of 32, 4 of 32, 9 of 32 weren't reflected, which a thin slab and a short run overstate, against 1%, 6%, 20% measured (van Gorkum and Kornelsen, Radiat. Eff. 52, 25 (1980)). That met the mark that we had set beforehand.", "depths": "Depths count down from the host's top, which is the highest atom of its own elements in the slab at rest, outside any loose molecule, and are negative above that. Bonds are judged by distance.", "first_atoms_near_the_line_of_flight_in_r²SCAN": [{"atom": "Pt", "depth_Å": 0.0, "off_the_line_by_Å": 1.09, "bonded_to": "9 Pt", "its_shortest_bond_Å": 2.77, "Bader_charge_e": -0.05}, {"atom": "Pt", "depth_Å": 0.0, "off_the_line_by_Å": 1.0, "bonded_to": "9 Pt", "its_shortest_bond_Å": 2.77, "Bader_charge_e": -0.05}, {"atom": "Pt", "depth_Å": 2.33, "off_the_line_by_Å": 1.77, "bonded_to": "12 Pt", "its_shortest_bond_Å": 2.77, "Bader_charge_e": 0.04}, {"atom": "Pt", "depth_Å": 2.33, "off_the_line_by_Å": 1.8, "bonded_to": "12 Pt", "its_shortest_bond_Å": 2.78, "Bader_charge_e": 0.04}], "outcome_in_r²SCAN": "The Xe is reflected, and keeps 7.25 eV (50.7% of its energy). Nothing else leaves within 336 fs. No bond is left broken or new.", "the_trajectory_in_r²SCAN": {"fs": 336, "steps": 88, "the_projectile's_greatest_depth_Å": -1.75, "its_closest_approaches_Å": {"Pt": 1.98}, "what_came_clear": [{"what": "Xe", "through": "the top", "clear_after_fs": 277, "kinetic_energy_far_away_eV": 7.25, "degrees_from_the_normal": 59, "turned_by_degrees": 78, "cost_of_the_rest_of_its_way_when_taken_out_eV": 0.04}], "greatest_kinetic_energy_of_one_of_the_slab's_atoms_eV": {"Pt": {"in_the_trajectory": 5.0, "from_a_head-on_collision_of_two_free_atoms": 13.75}}, "where_the_energy_is_at_the_end_eV": {"the_motion_of_all_that_left": 7.25, "the_motion_of_all_that_stayed": 2.78, "potential_energy": 1.86, "taken_up_by_friction": 2.38, "lost_by_the_total's_error": 0.03}, "some_steps": {"columns": ["fs", "the projectile's depth, Å", "its kinetic energy, eV", "its nearest atom, Å", "the slab's kinetic energy, eV", "the potential energy, eV"], "rows": [[1.3, -4.33, 14.35, "Pt 4.43", 0.0, -0.06], [16.5, -3.84, 14.39, "Pt 3.95", 0.0, -0.1], [30.6, -3.37, 14.41, "Pt 3.57", 0.0, -0.11], [44.8, -2.91, 14.29, "Pt 3.27", 0.0, 0.01], [59.0, -2.46, 13.84, "Pt 2.75", 0.01, 0.45], [73.7, -2.02, 11.71, "Pt 2.20", 0.09, 2.47], [87.7, -1.76, 6.08, "Pt 1.98", 2.1, 6.16], [96.1, -1.76, 5.76, "Pt 2.12", 4.56, 3.91], [137.8, -2.26, 7.11, "Pt 2.84", 3.36, 3.8], [177.6, -2.92, 7.36, "Pt 3.25", 2.71, 4.15], [236.9, -3.94, 7.34, "Pt 4.07", 2.38, 3.85], [276.5, -4.62, 7.29, "Pt 4.77", 2.07, 3.37], [317.7, null, null, null, 2.63, 2.24]]}}, "the_hardest_collision": {"about": "The step with the greatest force on the projectile, before anything had left. Its potential energy counts from the slab at rest and the projectile far away, and is a single point in each method on r²SCAN's structures. ", "fs": 87.7, "depth_Å": -1.76, "nearest_atom": "Pt", "distance_Å": 1.98, "r²SCAN_force_eV_per_Å": 25.1, "the_projectile's_kinetic_energy_eV": 6.08, "potential_energy_eV": {"r²SCAN": 6.16, "r²SCAN+rVV10": 5.82, "PBEsol": 5.54, "RPBE": 7.08}, "the_methods'_spread": "1.54 eV, which is 11% of the impact's energy", "potential_energy_in_tests_eV": {"r²SCAN with a cutoff of 600 eV": 6.17}}, "starting_structure": {"about": "36 atoms at and beneath the first contact, relaxed in r²SCAN. All places are in Cartesian Å, with x and y from the aim, and z from the host's top. The line of flight crosses x = y = 0 at z = 2.00.", "cell": [[14.422, 2.776, 0.0], [-9.615, 11.102, 0.0], [0.0, 0.0, 23.0]], "atoms": ["Pt 0.19 -0.82 0.00", "Pt -2.22 0.57 0.00", "Pt -2.21 3.35 0.00", "Pt 0.19 -3.59 0.00", "Pt 2.59 -2.21 0.00", "Pt -4.62 1.96 0.00", "Pt 2.59 3.35 0.00", "Pt -4.62 -3.59 0.00", "Pt -4.62 4.73 0.00", "Pt 5.00 1.96 0.00", "Pt 0.19 1.96 0.00", "Pt -2.21 -2.21 0.00", "Pt 2.59 0.57 0.00", "Pt -4.62 -0.82 0.00", "Pt 0.19 4.73 0.00", "Pt -2.21 -4.98 0.00", "Pt 5.00 -0.82 0.00", "Pt -0.61 0.57 -2.33", "Pt -0.61 -2.20 -2.33", "Pt -3.01 -0.81 -2.33", "Pt 1.79 -0.82 -2.33", "Pt -3.01 1.96 -2.33", "Pt 1.79 1.96 -2.33", "Pt -0.61 3.35 -2.33", "Pt -3.01 -3.59 -2.33", "Pt 1.79 -3.59 -2.33", "Pt -5.42 0.57 -2.33", "Pt 4.20 0.57 -2.33", "Pt -3.02 4.74 -2.33", "Pt 1.79 4.74 -2.33", "Pt -1.41 -0.81 -4.62", "Pt 0.99 0.57 -4.62", "Pt -1.41 1.96 -4.62", "Pt 0.99 -2.20 -4.62", "Pt -3.82 0.58 -4.62", "Pt 0.99 3.35 -4.62"]}, "run_times": ["r²SCAN relaxation in VASP (140 atoms): 4,048 s on 32 vCPUs (AMD EPYC).", "single points of a free atom or molecule in VASP, in several spin states (r²SCAN), 2 runs (1 atoms): 43 to 139 s each on 16 vCPUs (AMD EPYC).", "a leg of a r²SCAN trajectory in VASP (141 atoms): 10,852 s on 32 vCPUs (Intel Xeon).", "single points in VASP (r²SCAN, r²SCAN+rVV10, PBEsol, RPBE), 2 runs (140 to 141 atoms): 1,139 to 1,871 s each on 32 vCPUs (AMD EPYC, Intel Xeon).", "single points of a free atom or molecule in VASP, in several spin states (r²SCAN, r²SCAN+rVV10, PBEsol, RPBE) (1 atoms): 111 s on 16 vCPUs (AMD EPYC).", "r²SCAN single point in VASP, with Bader's charges by critic2 (140 atoms): 1,088 s on 32 vCPUs (Intel Xeon).", "single point in VASP (r²SCAN), 2 runs (140 to 141 atoms): 905 to 1,710 s each on 32 vCPUs (AMD EPYC)."]}